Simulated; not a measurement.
{"material": "amorphous SiO₂/largely crystalline HfO₂ with an oxide layer of 75% Lu and 25% Ho", "family": "dipole layers between amorphous silica and largely crystalline hafnia", "design": {"dopant": "Ho", "codopant": "Lu", "share": 75}, "added_cations_1e14_per_cm2": {"Ho": 1.81, "Lu": 5.44}, "method": "Learned potentials made this structure. NEP89 quenched the two films, and PET-MAD relaxed them, and then, with every mass set to 25 u, melted the middle of the stack at 5000 K, held it at 3200 K for 4.5 ps, cooled it to 1400 K in 9 ps and then to 100 K, and relaxed it. r²SCAN in our DFT code at 500 eV (PAW, Γ point, dipole correction) then relaxed it for up to 12 steps, towards 0.12 eV/Å. Atoms tagged 0 stayed where the potentials put them, and those tagged 2 moved as one body. The undoped stacks' and crystalline oxides' values were calculated beforehand in our DFT code, with the same PAW files. A threshold shift is the vacuum step of a blank, which is the same stack with a layer of HfO₂, less this stack's. The learned potential is poor for open 4f shells, so it melted Y in place of Ho, and only the DFT relaxation tells the two apart. There Ho is trivalent, with its 4f electrons held in the core, so their levels are left out of the gap.", "check_against_measurements": "This method missed its check: for six elements, differences between mean shifts were 0.32 V off, where 0.25 was allowed and predicting no change gives 0.44. That supports a large change's direction, and not its size. The other quantities are unchecked. No measured shift was compared for Ho. No measured shift was compared for Lu.", "limits": "There is no silicon channel, gate metal or fixed charge, and the layer was put at the interface by hand. The potentials have no explicit long-range electrostatics. PET-MAD's energies favour large dipoles more than r²SCAN's do, so it probably exaggerates differences between layers. The slab's free faces can set its gap. The melt's height is fixed by an assumed volume for each oxide, which the added thickness mostly repeats.", "note": "This is one small glass. Its step scatters from glass to glass by 0.6 to 1.2 V, depending on the layer, so only the mean of many is a prediction. A state's shares are as our DFT code divides it among the atoms, and another division would give other shares.", "caution": "Some of these results are doubtful; see the notes after them.", "zero_of_the_shifts": "The blank only adds HfO₂ to HfO₂, which should shift nothing, yet its vacuum step lies 0.26 ± 0.05 V from that of the stack with no layer, for an unknown cause. So the zero of these shifts is unsure by about that much, and those from the blank were mostly more negative than the measured ones. This layer's mean shift is negative from the blank and positive from the stack with no layer, so the calculation doesn't show which way it moves a threshold.", "threshold_shift_of_all_cells_V": {"mean": -0.136, "standard_error": 0.077, "cells": 128, "mean_from_the_stack_with_no_layer": 0.129}, "r2SCAN": {"vacuum_step_hafnia_less_silica_eV": -3.012, "slab_gap_eV": 2.469, "highest_filled_state_shares": {"O": 0.89, "Si": 0.03, "Hf": 0.0, "Ho": 0.0, "Lu": 0.08}, "lowest_empty_state_shares": {"O": 0.38, "Si": 0.0, "Hf": 0.62, "Ho": 0.0, "Lu": 0.0}, "threshold_shift_V": 1.394, "largest_force_left_eV_per_angstrom": 0.11, "dopants": {"Ho": {"effective_coordination_number": 5.11, "oxygen_bond_angstrom": 2.215, "share_of_its_oxygens_on_Si": 0.73, "share_of_its_oxygens_on_Hf": 0.45}, "Lu": {"effective_coordination_number": 5.38, "oxygen_bond_angstrom": 2.245, "share_of_its_oxygens_on_Si": 0.61, "share_of_its_oxygens_on_Hf": 0.46}}, "Si_O_Si_bridges": 37, "oxygens_on_one_Si": 22, "O_O_bonds": 0}, "structure_from_the_learned_potentials": {"cell_angstrom": [10.5, 10.5, 29.0], "elements": "O O O O O O Si Si O Si Si O Si Si O O O Si O O O O O Si O Si O O O O O O Si O O Si Si Si O Si O O O O Si O O O Si O O Si Si Si O Si O O O Si O Si O O O Si O O O Si O O O Hf O Hf O O Hf O O O O O Hf Hf O O O O O O Hf O Hf O O O O Hf O O O O O O Hf Hf Hf Hf O O Hf O O O Hf Hf O O O Hf O O O Hf Hf Hf O Hf O O O Hf Hf O O Hf O O O O O Hf O Ho O Lu O O O O Lu O Lu Lu O O O O Ho Lu Lu O", "tags": "01001011010111000000111110000110010111011001010100001110001000111111111121122112221212221211211211112221111212112222212221212222212112111211211111111111111111111111", "positions_angstrom": [[6.141, 8.973, 7.374], [7.961, 5.343, 13.146], [9.391, 1.949, 9.134], [10.166, 5.298, 6.328], [0.972, 7.776, 9.935], [6.963, 2.756, 8.486], [8.303, 3.209, 9.295], [10.492, 1.008, 12.235], [1.742, 6.793, 5.556], [4.213, 8.662, 10.564], [8.683, 5.002, 6.934], [9.353, 0.414, 11.213], [8.009, 10.408, 16.783], [6.96, 5.85, 18.523], [5.403, 3.307, 6.529], [3.148, 7.397, 7.733], [1.824, 9.548, 8.057], [3.17, 6.574, 6.328], [3.683, 3.306, 8.506], [4.172, 9.455, 9.123], [5.829, 3.621, 12.738], [6.351, 1.299, 11.624], [9.427, 5.75, 11.074], [3.239, 3.521, 10.062], [4.628, 7.16, 10.234], [0.199, 6.823, 6.078], [8.494, 9.266, 6.65], [4.538, 7.1, 5.6], [6.724, 8.22, 5.079], [3.503, 2.109, 10.891], [8.886, 6.723, 15.211], [7.877, 6.436, 6.713], [0.592, 8.653, 8.644], [1.723, 3.918, 10.262], [10.077, 9.801, 9.127], [9.068, 0.426, 9.585], [1.417, 7.748, 11.505], [5.622, 0.126, 12.423], [7.638, 0.006, 8.888], [8.037, 6.205, 11.708], [2.853, 8.66, 11.495], [3.407, 5.007, 6.58], [8.854, 4.558, 8.507], [1.72, 6.311, 12.103], [5.357, 8.448, 6.017], [7.951, 7.751, 12.161], [4.016, 9.436, 6.359], [4.136, 0.672, 13.067], [8.147, 7.855, 5.868], [7.968, 3.675, 6.249], [6.979, 1.038, 6.541], [7.304, 10.127, 7.362], [2.993, 1.706, 12.354], [5.307, 5.719, 10.026], [1.317, 0.912, 18.554], [4.506, 4.257, 7.495], [0.11, 7.644, 7.48], [5.345, 5.358, 8.409], [6.446, 10.123, 13.746], [3.329, 9.028, 7.807], [9.567, 7.525, 5.1], [6.842, 2.643, 6.876], [7.88, 3.287, 10.855], [10.071, 0.257, 13.647], [6.399, 0.046, 17.171], [7.037, 2.712, 12.177], [4.303, 4.621, 10.666], [8.245, 1.327, 16.015], [6.752, 5.803, 10.742], [8.803, 5.284, 14.518], [0.449, 8.612, 12.496], [1.66, 0.687, 12.197], [10.273, 3.665, 23.919], [2.158, 1.636, 16.868], [10.331, 10.34, 20.349], [10.272, 10.355, 22.394], [5.022, 9.237, 22.107], [7.939, 7.198, 18.303], [4.612, 7.098, 19.9], [5.021, 6.515, 21.908], [5.022, 3.985, 22.098], [6.77, 3.666, 23.917], [1.624, 8.697, 17.595], [8.522, 9.24, 22.101], [3.866, 4.178, 18.354], [6.772, 5.104, 22.388], [10.274, 6.471, 23.859], [10.27, 1.222, 23.871], [6.913, 5.889, 20.179], [1.521, 9.235, 22.102], [9.982, 5.41, 20.13], [2.723, 6.034, 17.71], [1.521, 7.763, 23.491], [3.421, 5.32, 20.175], [1.493, 6.136, 19.333], [8.523, 3.99, 22.105], [6.799, 0.317, 20.134], [3.523, 2.505, 19.414], [8.886, 10.133, 18.131], [4.973, 0.238, 19.057], [5.029, 1.264, 21.91], [8.522, 6.518, 21.905], [3.269, 8.911, 23.921], [5.592, 3.373, 17.998], [8.484, 9.242, 15.756], [5.361, 6.04, 18.22], [2.796, 7.615, 16.144], [1.522, 2.516, 23.496], [8.912, 7.109, 20.036], [5.021, 7.764, 23.494], [7.877, 4.706, 17.897], [8.308, 2.365, 18.329], [10.274, 5.102, 22.388], [3.272, 6.469, 23.863], [1.526, 6.512, 21.905], [10.27, 8.913, 23.918], [3.272, 10.35, 22.393], [7.039, 2.93, 16.692], [6.771, 6.472, 23.862], [6.772, 8.914, 23.92], [8.523, 1.27, 21.91], [1.658, 2.197, 20.047], [1.524, 3.983, 22.101], [0.117, 5.8, 17.579], [3.273, 3.663, 23.918], [3.273, 5.101, 22.388], [8.521, 7.768, 23.49], [5.023, 2.518, 23.492], [3.274, 1.221, 23.862], [8.705, 0.97, 19.692], [1.518, 1.263, 21.913], [2.794, 2.939, 13.368], [3.19, 10.456, 20.216], [6.772, 10.356, 22.395], [9.823, 3.856, 18.404], [10.122, 2.571, 19.993], [5.131, 8.805, 19.093], [8.522, 2.517, 23.497], [5.511, 2.421, 15.433], [1.457, 4.03, 19.064], [6.776, 1.223, 23.87], [0.144, 7.835, 19.558], [3.177, 5.87, 15.131], [1.526, 9.441, 19.406], [10.351, 4.655, 14.339], [9.681, 2.367, 14.611], [3.619, 9.084, 15.14], [1.719, 9.615, 13.904], [8.111, 4.087, 15.434], [2.998, 3.473, 16.594], [1.651, 0.826, 15.244], [3.875, 0.621, 17.333], [8.522, 9.145, 13.514], [5.333, 9.4, 11.446], [1.389, 4.883, 15.961], [0.518, 4.65, 11.765], [0.293, 3.047, 16.779], [2.747, 7.772, 19.886], [8.035, 2.273, 13.336], [1.067, 7.844, 15.266], [4.437, 4.001, 14.221], [5.054, 0.277, 15.426], [9.874, 7.79, 16.704], [0.017, 2.585, 12.457]]}, "structure_after_r2SCAN": {"cell_angstrom": [10.5, 10.5, 29.0], "elements": "O O O O O O Si Si O Si Si O Si Si O O O Si O O O O O Si O Si O O O O O O Si O O Si Si Si O Si O O O O Si O O O Si O O Si Si Si O Si O O O Si O Si O O O Si O O O Si O O O Hf O Hf O O Hf O O O O O Hf Hf O O O O O O Hf O Hf O O O O Hf O O O O O O Hf Hf Hf Hf O O Hf O O O Hf Hf O O O Hf O O O Hf Hf Hf O Hf O O O Hf Hf O O Hf O O O O O Hf O Ho O Lu O O O O Lu O Lu Lu O O O O Ho Lu Lu O", "tags": "01001011010111000000111110000110010111011001010100001110001000111111111121122112221212221211211211112221111212112222212221212222212112111211211111111111111111111111", "positions_angstrom": [[6.141, 8.973, 7.374], [7.903, 5.618, 13.012], [9.391, 1.949, 9.134], [10.166, 5.298, 6.328], [1.011, 7.792, 9.934], [6.963, 2.756, 8.486], [8.313, 3.213, 9.256], [10.594, 1.1, 12.141], [1.742, 6.793, 5.556], [4.189, 8.696, 10.567], [8.683, 5.002, 6.934], [9.39, 0.416, 11.224], [8.141, 10.588, 16.533], [7.135, 6.123, 18.2], [5.403, 3.307, 6.529], [3.148, 7.397, 7.733], [1.824, 9.548, 8.057], [3.17, 6.574, 6.328], [3.683, 3.306, 8.506], [4.172, 9.455, 9.123], [5.878, 3.695, 12.579], [6.407, 1.371, 11.438], [9.399, 6.003, 10.93], [3.238, 3.594, 10.026], [4.526, 7.182, 10.256], [0.199, 6.823, 6.078], [8.494, 9.266, 6.65], [4.538, 7.1, 5.6], [6.724, 8.22, 5.079], [3.544, 2.191, 10.822], [9.071, 6.858, 15.064], [7.877, 6.436, 6.713], [0.592, 8.653, 8.644], [1.724, 4.009, 10.174], [10.077, 9.801, 9.127], [9.067, 0.423, 9.574], [1.391, 7.785, 11.506], [5.684, 0.224, 12.282], [7.638, 0.006, 8.888], [8.002, 6.44, 11.555], [2.839, 8.712, 11.557], [3.407, 5.007, 6.58], [8.854, 4.558, 8.507], [1.668, 6.35, 12.115], [5.357, 8.448, 6.017], [7.924, 7.998, 11.954], [4.016, 9.436, 6.359], [4.213, 0.791, 12.953], [8.147, 7.855, 5.868], [7.968, 3.675, 6.249], [6.979, 1.038, 6.541], [7.304, 10.127, 7.362], [3.056, 1.828, 12.286], [5.272, 5.779, 9.996], [1.445, 1.162, 18.175], [4.506, 4.257, 7.495], [0.11, 7.644, 7.48], [5.345, 5.358, 8.409], [6.538, 10.288, 13.597], [3.329, 9.028, 7.807], [9.567, 7.525, 5.1], [6.842, 2.643, 6.876], [7.956, 3.404, 10.809], [10.259, 0.453, 13.608], [6.537, 0.26, 16.927], [7.069, 2.776, 12.052], [4.28, 4.686, 10.662], [8.397, 1.52, 15.806], [6.729, 5.943, 10.649], [8.846, 5.485, 14.296], [0.439, 8.698, 12.478], [1.75, 0.783, 12.061], [10.419, 3.984, 23.611], [2.308, 1.924, 16.528], [10.529, 10.652, 20.051], [10.417, 10.674, 22.086], [5.168, 9.556, 21.799], [8.141, 7.446, 17.967], [4.76, 7.368, 19.542], [5.167, 6.834, 21.599], [5.168, 4.304, 21.789], [6.916, 3.985, 23.609], [1.788, 8.953, 17.235], [8.667, 9.559, 21.793], [3.989, 4.41, 18.058], [6.918, 5.423, 22.08], [10.42, 6.79, 23.551], [10.415, 1.541, 23.563], [7.058, 6.22, 19.862], [1.667, 9.554, 21.794], [10.149, 5.704, 19.853], [2.964, 6.321, 17.521], [1.667, 8.082, 23.183], [3.571, 5.59, 19.911], [1.653, 6.378, 19.067], [8.668, 4.309, 21.797], [6.944, 0.62, 19.876], [3.684, 2.731, 19.123], [9.007, 10.342, 17.9], [5.086, 0.592, 18.808], [5.175, 1.583, 21.602], [8.668, 6.837, 21.597], [3.415, 9.23, 23.613], [5.739, 3.617, 17.774], [8.647, 9.42, 15.528], [5.552, 6.338, 17.866], [3.087, 7.714, 15.934], [1.668, 2.835, 23.188], [9.061, 7.393, 19.719], [5.167, 8.083, 23.186], [8.049, 4.946, 17.65], [8.461, 2.613, 18.053], [10.42, 5.421, 22.08], [3.418, 6.788, 23.555], [1.672, 6.832, 21.597], [10.416, 9.232, 23.61], [3.418, 10.668, 22.085], [7.15, 3.107, 16.451], [6.917, 6.791, 23.554], [6.918, 9.232, 23.612], [8.669, 1.589, 21.602], [1.795, 2.393, 19.709], [1.67, 4.302, 21.793], [0.326, 5.995, 17.302], [3.419, 3.982, 23.61], [3.419, 5.42, 22.08], [8.667, 8.087, 23.182], [5.169, 2.837, 23.184], [3.42, 1.54, 23.554], [8.856, 1.24, 19.392], [1.664, 1.582, 21.605], [2.859, 3.068, 13.29], [3.278, 10.77, 19.923], [6.918, 10.675, 22.087], [10.013, 4.106, 18.066], [10.29, 2.843, 19.674], [5.232, 9.129, 18.872], [8.668, 2.836, 23.188], [5.613, 2.6, 15.239], [1.644, 4.263, 18.776], [6.922, 1.542, 23.562], [0.281, 8.107, 19.175], [3.473, 6.028, 14.905], [1.676, 9.69, 19.033], [10.353, 4.813, 13.974], [9.735, 2.575, 14.388], [3.815, 9.202, 14.906], [1.96, 9.688, 13.684], [8.204, 4.265, 15.204], [3.14, 3.772, 16.296], [2.051, 0.922, 14.97], [4.008, 0.893, 17.107], [8.662, 9.382, 13.247], [5.323, 9.446, 11.411], [1.452, 5.24, 15.466], [0.412, 4.759, 11.575], [0.45, 3.304, 16.416], [2.884, 8.054, 19.582], [8.065, 2.333, 13.205], [1.319, 7.638, 15.098], [4.53, 4.155, 14.067], [5.125, 0.465, 15.216], [10.086, 7.993, 16.481], [0.07, 2.679, 12.272]]}, "notes_on_the_results": {"known_limit": "Where our DFT code holds a lanthanide's 4f shell in the core, it uses pslibrary's PAW files with an added f projector. That projector was set by agreement with VASP, so a repeat in VASP isn't wholly independent. "}, "run_times": ["melt and quench of 2 cells with the learned potential PET-MAD, 64 runs (164 atoms): 2,231 to 6,120 s each on 4 vCPUs (AMD EPYC, Intel Xeon).", "r²SCAN relaxation in our DFT code, 128 runs (164 atoms): 119 to 1,340 s each on 16 vCPUs (AMD EPYC, Intel Xeon).", "HSE06 single point in our DFT code, 4 runs (164 atoms): 562 to 1,025 s each on 16 vCPUs (AMD EPYC, Intel Xeon)."]}